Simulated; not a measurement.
{"formula": "Sr5Bi3F", "space_group": "I4/mcm", "property": "spin–orbit splittings at the band edges", "method": {"name": "r²SCAN with spin–orbit coupling", "program": "dft", "known_error": "In our tests on 11 semiconductors with no atom heavier than tellurium, r²SCAN's split-off energies were typically 5% under the measured ones (in Carrier and Wei, arXiv:cond-mat/0403409), while its gaps are usually too narrow, and its spin splittings have had only one test against measurement (Sakano et al., arXiv:1205.3005)."}, "notes": ["The bands, and so the gap, were made self-consistent with spin–orbit coupling, with no atom moved.", "The crystal has an inversion, which with time reversal keeps every level twofold, so no band's spins are split.", "The ground state's gap with the coupling is from another run, whose band edges were sought in another way.", "The remaining notes are on the crystal's structure and ground state.", "Without spin–orbit coupling, the gap in r²SCAN+rVV10 of a compound of Pb, Bi or Po can be far wider than the real one, as it is in PbTe and Bi₂Te₃.", "With spin–orbit coupling a gap in r²SCAN+rVV10 is usually too narrow, so it needn't be nearer the real one than the gap without."], "caution": "Some of these results are doubtful; see the notes after them.", "structure": {"cell": {"a": 9.078, "c": 14.72}, "sites": [["Sr", "4c", 0, 0, 0], ["Sr", "16l", 0.1485, 0.6485, 0.1421], ["Bi", "4a", 0, 0, 0.25], ["Bi", "8h", 0.3449, 0.8449, 0], ["F", "4b", 0, 0.5, 0.25]], "relaxed_in": "r²SCAN+rVV10", "starting_structure": "a guess, made by putting other elements into another crystal's structure, and relaxing or resizing it with learned potentials"}, "values": {"r²SCAN_gap_without_the_coupling_eV": 0.53, "r²SCAN_gap_with_the_coupling_eV": 0.07, "valence_top_at": "Γ", "conduction_bottom_at": "Γ", "valence_spin_splitting_meV": 0, "valence_spin_splitting_coefficient_α_eV_Å": 0, "conduction_spin_splitting_meV": 0, "conduction_spin_splitting_coefficient_α_eV_Å": 0}, "ground_state": {"method": "r²SCAN+rVV10", "program": "dft", "energy_above_hull_meV_per_atom": 0, "magnetic_order": "none"}, "notes_on_the_results": {"notes": ["In so narrow a gap the coupling may have inverted the bands, which this calculation doesn't check.", "Without the coupling, neither edge is a threefold level that lies clear of the other bands, so no split-off energy is given."]}, "run_times": {"this_property": ["r²SCAN single point, 2 runs (18 atoms): 10 s (16 k-points) and 26 s (75 k-points) on 4 vCPUs (AMD EPYC).", "r²SCAN single point with band energies (18 atoms, 75 k-points, bands at 42 k-points): 52 s on 16 vCPUs (AMD EPYC).", "r²SCAN single point with band energies (18 atoms, 75 k-points, bands at 7 k-points): 27 s on 4 vCPUs (AMD EPYC).", "r²SCAN+SOC single point with band energies (18 atoms, 3×3×3 k-mesh, with a search for the band edges over many further k-points): 21 s on 16 vCPUs (AMD EPYC).", "Together these used 24 vCPU-minutes."]}}